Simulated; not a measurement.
{"formula": "ZrAuGa", "space_group": "P6_3/mmc", "property": "pair of antisites", "of": {"defect": "two of Au, Ga and Zr on each other's sites", "charge": 0}, "method": {"name": "r²SCAN supercell, relaxed in a fixed cell", "program": "dft", "known_error": "It wasn't checked against measurement; in our tests larger cells changed it by up to 0.52 eV, and may change it by more where the two atoms aren't neighbours or leave their sites."}, "notes": ["The values leave out spin–orbit coupling."], "caution": "The crystal's structure or ground state is in some doubt; see the notes after the results.", "values": {"energy_to_exchange_two_nearby_atoms_eV": null}, "structure": {"cell": {"a": 4.44, "c": 6.411}, "sites": [["Zr", "2a", 0, 0, 0], ["Au", "2c", "1/3", "2/3", 0.25], ["Ga", "2d", "1/3", "2/3", 0.75]], "relaxed_in": "r²SCAN", "starting_structure": "a guess, made by putting other elements into another crystal's structure, and relaxing or resizing it with learned potentials"}, "ground_state": {"method": "r²SCAN", "program": "dft", "energy_above_hull_meV_per_atom": 50, "magnetic_order": "antiferromagnetic", "kind_of_order_is_decided_in_this_method": false}, "notes_on_the_results": {"notes": ["Its energy isn't settled. It changes the moments of atoms over 5.4 Å away by up to 0.3 μB, so the supercell has left the crystal's magnetic state. In a supercell of 48 atoms that repeats every 10.0 Å, the calculation gave 0.21 eV for the exchange of Au–Ga (2.56 Å). The cell's net moment changed by 1.90 μB. A lone swap's energy in this crystal may be very different, so nothing here counts as a value. A learned potential (PET-OMat) finds the crystal itself ready to distort, which may be its own error, so DFT started from the undistorted crystal. Other minima weren't looked for, and one may be lower.", "The remaining notes are on the crystal's structure and ground state.", "The crystal lies 50 meV per atom above another structure of this formula, one from the Materials Project in space group P-6m2.", "The magnetic order is undecided, since the lowest states are too close to rank with confidence. DFT often gives a metal weak moments that the real one lacks, so this one's may not be real."]}, "run_times": {"this_property": ["The learned potential PET-OMat, relaxations of a supercell with an antisite pair (48 atoms, 3 defect positions): 29 s on 16 vCPUs (AMD EPYC).", "r²SCAN relaxation in a fixed cell, 6 runs (48 atoms, 3×3×3 k-mesh, spin-polarised): from 98 s (4 steps) to 11 min (11 steps) on 16 vCPUs, summing to 43 min.", "r²SCAN single point, 10 runs (spin-polarised): from 40 s (12 atoms, 768 k-points) to 15 min (48 atoms, 192 k-points) on 16 vCPUs, summing to 39 min.", "r²SCAN single point (12 atoms, 108 k-points, spin-polarised): 11 s on 4 vCPUs (AMD EPYC).", "Together these used 22 vCPU-hours.", "Its runs, timed or not, include those on the perfect crystal."]}}